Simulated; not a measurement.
{"formula": "Ag2Cr2TiSe6", "space_group": "P-31m", "property": "electronic permittivity and Born charges", "method": {"name": "HSE06 perturbation theory, with the ions held, on the structure from r²SCAN, in its magnetic order and averaged over that order's domains", "program": "dft", "known_error": "In our tests of HSE06 on 15 magnetic insulators, beside four in which it gave no value or didn't finish, the electronic permittivity was typically 6% from the measured one, and no crystal's mean error was much over 10%, except in two compounds of Eu, whose values were 20 and 51% too high."}, "notes": ["The indices and the reflectance, at normal incidence, hold well below the gap and above the vibrations, and the polarisability is by Clausius and Mossotti's relation. A single permittivity is a mean over directions, and the single index and the reflectance follow from the mean electronic permittivity. The principal indices are listed lowest first, and the birefringence is their spread.", "Tensors have x along a and y in the plane of a and b, and a Born tensor is that of the atom at its site's listed position, with a row for each direction of the field.", "The structure's stability wasn't tested in HSE06.", "The remaining notes are on the crystal's structure and ground state.", "r²SCAN can choose the wrong magnetic order, or give one to a crystal that really has none."], "caution": "Some of these results are doubtful; see the notes after them.", "structure": {"cell": {"a": 6.365, "c": 6.62}, "sites": [["Ag", "2c", "1/3", "2/3", 0], ["Cr", "2d", "1/3", "2/3", 0.5], ["Ti", "1b", 0, 0, 0.5], ["Se", "6k", 0.3323, 0, 0.2826]], "relaxed_in": "r²SCAN", "starting_structure": "a calculated one from the Alexandria database"}, "values": {"electronic_permittivity": 12.0, "refractive_index": 3.47, "principal_refractive_indices": [3.097, 3.641, 3.641], "birefringence": 0.543, "reflectance_below_the_gap": 0.305, "electronic_polarisability_Å3_per_formula_unit": 43.6, "electronic_permittivity_tensor": [[13.3, 0, 0], [0, 13.3, 0], [0, 0, 9.59]], "born_charges_e": [{"site": "Ag", "mean": 1.69, "tensor": [[1.5, 0, 0], [0, 1.5, 0], [0, 0, 2.09]]}, {"site": "Cr", "mean": 1.93, "tensor": [[2.61, 0, 0], [0, 2.61, 0], [0, 0, 0.57]]}, {"site": "Ti", "mean": 6.64, "tensor": [[8.2, 0, 0], [0, 8.2, 0], [0, 0, 3.52]]}, {"site": "Se", "mean": -2.31, "tensor": [[-2.99, 0, 0.4], [0, -2.48, 0], [0.6, 0, -1.47]]}]}, "ground_state": {"method": "r²SCAN", "program": "dft", "energy_above_hull_meV_per_atom": 15, "magnetic_order": "antiferromagnetic"}, "notes_on_the_results": {"notes": ["Those differ slightly, which adds to the error of any difference between the runs, and can by itself fail a check.", "The field's first k-mesh was too coarse, so HSE06's response is from a finer one.", "Where the gap without exact exchange is narrow or closed, as it is here, HSE06's electronic permittivity can be far off.", "The remaining notes are on the crystal's structure and ground state.", "The crystal's relaxation moved far from the starting structure.", "The crystal's relaxation began in space group C2/m with 11 atoms in the primitive cell, and ended within 0.03 Å of the higher symmetry of space group P-31m.", "Without a U, the gap in r²SCAN of a compound with moments on an open d shell can be several times too narrow."]}, "run_times": {"this_property": ["HSE06 single point (22 atoms, 16 k-points, spin-polarised): 2.2 min on 16 vCPUs (Intel Xeon).", "HSE06 DFPT permittivity and Born charges with their ground state (22 atoms, 16 k-points, spin-polarised): 2.2 h on 32 vCPUs (Intel Xeon).", "PBEsol+U single point, 12 runs (22 atoms, spin-polarised): from 16 s (12 k-points, light settings) to 80 s (24 k-points) on 4 vCPUs (Intel Xeon), summing to 8.2 min.", "PBEsol+U single point (22 atoms, 108 k-points, spin-polarised): 62 s on 16 vCPUs (Intel Xeon).", "PBEsol+U search for the lowest filling of the orbitals, 2 runs (22 atoms, 9 k-points, spin-polarised, light settings): 18 to 23 s each on 4 vCPUs (Intel Xeon).", "PBEsol+U single point with band energies, 4 runs (22 atoms, 108 k-points, spin-polarised): from 25 s (bands at 25 k-points) to 75 s (bands at 15 k-points) on 16 vCPUs, summing to 3.5 min.", "HSE06 DFPT permittivity and Born charges with their ground state (22 atoms, 75 k-points, further k-points of its own for the field's response, spin-polarised): 3.4 h on 32 vCPUs (Intel Xeon).", "Together these used 181 vCPU-hours."]}}